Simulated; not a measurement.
{"formula": "YMnB", "space_group": "P4/nmm", "property": "magnetic ground state among collinear orders", "method": {"name": "r²SCAN+rVV10", "program": "dft", "known_error": "On metals of V to Ni other than oxides and halides in our tests, it told rightly whether a magnet has a net moment or is an antiferromagnet in 82 of 96, made strong magnets' net moments 14% too large on average, and gave moments to 13 of 22 that have no magnetic order. Its competing phases and elements may have used any of our builds. Put on one zero, their energies agreed within 0.13 meV per atom in nine of ten, but about one magnetic run in fifty ended in another state."}, "notes": ["The moments are spins alone, and a site's is that within a sphere whose radius is about 0.4 of its atom's shortest bond.", "Moments that are too large can reverse the polarisation's sign, as they do in iron.", "In our tests, without rVV10, r²SCAN made most magnetic metals' net moments too large, a few by over half. A weak moment can be several times too large, and even a large one may not be real."], "caution": "Some of these results are doubtful; see the notes after them.", "structure": {"origin_choice": 2, "cell": {"a": 3.537, "c": 7.945}, "sites": [["Y", "2c", 0.25, 0.25, 0.3067], ["Mn", "2a", 0.75, 0.25, 0], ["B", "2c", 0.25, 0.25, 0.8546]], "relaxed_in": "r²SCAN+rVV10", "starting_structure": "a calculated one, made by putting other elements into a structure from the Materials Project or the Crystallography Open Database and relaxing it with the learned potential PET-OMat"}, "values": {"magnetic_order": "ferromagnetic", "kind_of_order_is_decided_in_this_method": true, "net_moment_μB_per_formula_unit": 2.06, "magnetisation_T": 0.48, "site_moments_μB": {"Mn": 2.09, "B": -0.15}, "spin_polarisation_at_fermi_level_percent": -10, "list_of_orders": [{"order": "parallel spins", "energy_meV_per_magnetic_atom": 0}, {"order": "spins opposed in none of the Mn–Mn pairs at 2.50 Å and all at 7.94 Å", "energy_meV_per_magnetic_atom": 4.1}, {"order": "spins opposed in all of the Mn–Mn pairs at 2.50 Å and none at 7.94 Å", "energy_meV_per_magnetic_atom": 26}, {"order": "spins opposed in all of the Mn–Mn pairs at 2.50 Å and all at 7.94 Å", "energy_meV_per_magnetic_atom": 29}]}, "ground_state": {"method": "r²SCAN+rVV10", "program": "dft", "energy_above_hull_meV_per_atom": 53}, "notes_on_the_results": {"notes": ["By their coarse meshes of k-points, the list's energies can be several meV off.", "The polarisation is averaged over about 0.1 eV, and is negative since it favours the minority spin.", "This is the lowest state found from 17 collinear starts. The list's distances and energies, per Mn, are from rougher runs with fewer k-points, on the structure relaxed from parallel spins. With the two compared states relaxed and with the full k-points, the best other state (spins opposed in all of the pairs at 2.50 Å and all at 7.94 Å) lies 4.1 meV per Mn higher. The list leaves out further states, from +152 up."]}}